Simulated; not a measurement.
{"molecule": "Hf(OH)2", "what": "The cross section and rate for the ionisation of dihydroxohafnium by electrons, with its polarisability, in the gas", "formula": "H2HfO2", "ligands": {"OH": "hydroxo"}, "about": "Each species is calculated as one molecule in vacuum, in its lowest form found. Molecules are chosen to fill series, and some have never been made.", "series": ["The ions of M(OH)2, in the gas", "The ions of Hf(OH)X, in the gas", "The ions of HfX2, in the gas", "The ions of HfCpₙ(OH)2, in the gas", "The ions of HfCp₂₋ₙ(OH)ₙ, in the gas", "The ions of HfFₙ(OH)2, in the gas", "The ions of HfF₂₋ₙ(OH)ₙ, in the gas", "The ions of HfClₙ(OH)2, in the gas", "The ions of HfCl₂₋ₙ(OH)ₙ, in the gas", "The ions of Hf(NMe2)ₙ(OH)2, in the gas", "The ions of Hf(NMe2)₂₋ₙ(OH)ₙ, in the gas", "The ions of Hf(OH)ₙ, in the gas"], "method": {"structure": "The lowest form found of the neutral, a singlet, from starts that the learned potential OrbMol-v2 proposed. It was relaxed in ωB97X-D3(BJ), in PySCF.", "cross_section": "The binary-encounter-Bethe (BEB) model of Kim and Rudd (Phys. Rev. A 50, 3954), a formula with no fitted constant, on the binding and kinetic energies of Hartree–Fock orbitals from PySCF 2.15.1. Those are in def2-TZVP. The level with the largest share (100%) of the orbital that ωB97X-D3(BJ)'s ion lacks is moved to ωB97M-V's vertical ionisation energy, as is any that lies above that, and the others keep Hartree–Fock's energies, which are often too deep. The rates depend strongly on those levels, so they're rougher than the peak. It's the total over all the ions that a collision gives, but leaves out excitation followed by autoionisation. Orbitals of like energies are listed together. Atoms beyond Ne have that basis uncontracted, and SBKJC core potentials, after Huo and Kim (Chem. Phys. Lett. 319, 576). Ionisation from those cores is left out.", "on_G₀W₀'s_levels": "The same sum, on ωB97X-D3(BJ)'s orbitals in that basis, with their binding energies from PySCF's G₀W₀ (density-fitted, by analytic continuation), and with no level moved. Each estimates a band of the photoelectron spectrum, without spin–orbit coupling, though beyond about 20 eV a real band often breaks up into satellites. Levels that DFT puts deeper than 40 eV only keep DFT's energies, and are marked so. A level's make-up is Löwdin's, in the free atoms' orbitals.", "dipole_and_polarisability": "ωB97M-V without its VV10 term, in PySCF, with all electrons in x2c-TZVPPall and diffuse functions. The polarisability is the electronic part alone, from the dipole in small static fields."}, "checks_against_measurements": ["On 1 measured peak cross section of a transition metal's compound, BEB on Hartree–Fock's levels is off by 0.30 Å² (2.0%), but that is too few to judge. BEB on G₀W₀'s levels is off by 9.7%.", "The rates, and the cross sections away from the peak, aren't checked.", "On 23 measured first photoelectron bands of transition metals' compounds (mostly closed shells), G₀W₀ is off by a mean of 0.25 eV (2.6%) and at most 0.7 eV, which passes the limit of 5% that was set beforehand. Their deeper levels aren't checked.", "On 16 measured polarisabilities (of hydrides, halides, three metallocenes and OsO4), ωB97M-V is off by a mean of 0.31 Å³ (3.6%), which passes the limit of 6% that was set beforehand, as do its trends. It had no case like this one, so this counts as unchecked."], "vertical_ionisation_energy_eV": {"ωB97M-V": 7.08, "PBE0-D3(BJ)": 6.85, "r²SCAN-D4": 6.65, "B2GP-PLYP-D3(BJ)": 6.93, "CCSD(T)": 7.08}, "Hartree–Fock_orbitals_[binding_eV,kinetic_eV,electrons]": [[6.5, 15.6, 2, "moved to the ionisation energy"], [13.6, 57.2, 4], [14.2, 54.8, 4], [17.6, 59.1, 2], [19.6, 51.9, 2], [34.6, 75.0, 2], [35.5, 73.8, 2], [45.3, 43.9, 4], [46.2, 43.3, 2], [82.2, 33.3, 2], [559.1, 794.4, 4]], "BEB_cross_section_Å²": {"8 eV": 0.424, "10 eV": 1.32, "12 eV": 2.05, "15 eV": 3.02, "20 eV": 4.69, "30 eV": 6.8, "50 eV": 8.27, "70 eV": 8.57, "100 eV": 8.3, "200 eV": 6.68, "500 eV": 4.01, "1000 eV": 2.46}, "its_peak": {"eV": 70, "Å²": 8.57}, "BEB_rate_coefficient_for_Maxwellian_electrons_m³_per_s": {"kT = 2 eV": {"value": 1.3e-15, "with_the_methods'_highest_and_lowest_ionisation_energies": [1.3e-15, 1.8e-15]}, "kT = 3 eV": {"value": 5.7e-15, "with_the_methods'_highest_and_lowest_ionisation_energies": [5.7e-15, 7.3e-15]}, "kT = 5 eV": {"value": 2.2e-14, "with_the_methods'_highest_and_lowest_ionisation_energies": [2.2e-14, 2.6e-14]}, "kT = 10 eV": {"value": 8e-14, "with_the_methods'_highest_and_lowest_ionisation_energies": [8e-14, 8.8e-14]}}, "on_G₀W₀'s_levels": {"G₀W₀_levels_[binding_eV,kinetic_eV,electrons,make-up]": [[6.8, 16.9, 2, "69% Hf 6s, 27% Hf 5d"], [12.0, 58.1, 4, "95% O 2p"], [12.6, 55.3, 4, "84% O 2p"], [16.2, 61.3, 2, "72% O 2p"], [17.9, 53.1, 2, "70% O 2p"], [30.2, 75.2, 4, "73% O 2s"], [41.5, 43.5, 6, "97% Hf 5p", "DFT's"], [73.8, 33.7, 2, "98% Hf 5s", "DFT's"], [522.8, 793.8, 4, "100% O 1s", "DFT's"]], "BEB_cross_section_Å²": {"8 eV": 0.621, "10 eV": 1.56, "12 eV": 2.3, "15 eV": 3.7, "20 eV": 5.66, "30 eV": 7.95, "50 eV": 9.59, "70 eV": 9.87, "100 eV": 9.51, "200 eV": 7.59, "500 eV": 4.52, "1000 eV": 2.76}, "its_peak": {"eV": 68, "Å²": 9.87}, "BEB_rate_coefficient_for_Maxwellian_electrons_m³_per_s": {"kT = 2 eV": 1.6e-15, "kT = 3 eV": 7e-15, "kT = 5 eV": 2.7e-14, "kT = 10 eV": 9.4e-14}, "agreement": "Its first level, at 6.76 eV, is 5% below ωB97M-V's vertical ionisation energy. Its peak is 15% above that on Hartree–Fock's levels, and its rate at kT = 3 eV is 22% above theirs."}, "in_ωB97M-V": {"dipole_moment_D": 1.7, "mean_polarisability_Å³": 11.9}, "atoms_in_ωB97X-D3(BJ)_Å": "Hf 0.000 0.000 0.000; O -0.858 -1.548 -0.725; H -0.968 -2.445 -1.028; O 1.621 0.742 0.695; H 2.531 0.786 0.973", "run_times": ["ωB97X-D3(BJ) relaxations of a neutral species, with its vibrations, and its single points in four functionals and with spin–orbit coupling, and its ions at that structure, its Hartree–Fock orbitals and its dipole in small fields, in PySCF (5 atoms): 224 s on 4 vCPUs (Intel Xeon).", "ωB97X-D3(BJ) single points of a neutral and its cation, with the neutral's Hartree–Fock orbitals and G0W0 levels, in PySCF (5 atoms): 11 s on 4 vCPUs (AMD EPYC)."]}